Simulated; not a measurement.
{"formula": "Rb3MnSc3Te8", "space_group": "R-3m", "property": "Bader charges", "method": {"name": "r²SCAN+rVV10, with Bader's analysis of the density", "program": "our DFT code", "known_error": "In our tests on over 100 crystals, our DFT code's and VASP's mean charges of an element differed by 0.01 e in the median, and by about 0.3 e at most, in perchlorates, where our DFT code's match a calculation with all the electrons."}, "notes": ["Sites are numbered by element in the order of the structure's list, and are given only where an element's atoms differ by 0.05 e or more.", "A Bader charge is not an oxidation state: in a salt it's usually smaller, and in an alloy it also counts how the atoms share the space.", "Our own script averages the atoms' charges, and gives any maximum of the density on a bond between two like atoms of a non-metal or metalloid to those atoms.", "Electrons between the atoms, as in an electride, count as an atom's unless the density has a maximum there.", "The values leave out spin–orbit coupling.", "The remaining notes are on the crystal's structure and ground state.", "r²SCAN+rVV10 can give a metal moments that are too large, or that the real one lacks, and can choose the wrong order."], "caution": "The crystal's structure or ground state is in some doubt; see the notes after the results.", "structure": {"cell": {"a": 8.316, "c": 25.96}, "sites": [["Rb", "9d", 0.5, 0, 0.5], ["Mn", "3a", 0, 0, 0], ["Sc", "9e", 0.5, 0, 0], ["Te", "6c", 0, 0, 0.2691], ["Te", "18h", 0.1626, 0.8374, 0.062]], "relaxed_in": "r²SCAN+rVV10", "starting_structure": "a calculated one from the Alexandria database"}, "values": {"mean_charges_e": {"Rb": 0.78, "Mn": 0.97, "Sc": 1.7, "Te": -1.05}, "charges_of_unlike_sites_e": {"Te1": -1.2, "Te2": -1.0}, "mean_basin_volumes_Å3": {"Rb": 29.7, "Mn": 13.6, "Sc": 11.7, "Te": 45.5}}, "ground_state": {"method": "r²SCAN+rVV10", "program": "our DFT code", "energy_above_hull_meV_per_atom": 52, "magnetic_order": "ferromagnetic", "kind_of_order_is_decided_in_this_method": false}, "notes_on_the_results": {"notes": ["The basins leave out 3% of the cell, where the density is under 0.001 electrons per bohr³.", "The remaining notes are on the crystal's structure and ground state.", "The magnetic order is undecided, since the lowest states are too close to rank with confidence.", "The ground state's Fermi level lies about 0.7 eV below a gap of about 0.4 eV, with 2 holes between them for every 15 atoms."]}, "run_times": {"this_property": ["Our DFT code, r²SCAN+rVV10 single point with Bader charges (15 atoms, 196 k-points, spin-polarised): 36 s on 16 vCPUs (AMD EPYC)."]}}